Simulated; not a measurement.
{"material": "P6/mmm YCu₅(0001) on Pm-3m Ni₃Si(111)", "family": "joints between two conductors", "design": {"substrate": "Ni3Si", "film": "YCu5", "fit": 1}, "method": "One abrupt interface between two stoichiometric slabs in vacuum, at 0 K, with the film strained to the substrate. Indices are on the axes of each space group's standard setting. Each crystal was relaxed beforehand in r²SCAN+rVV10 in VASP. The learned potential PET-MAD ranked its faces and endings, and with D3 chose the arrangement, and but for magnetic metals and some other magnets set the film's thinning and inner displacements and each slab's far face, which DFT holds as they are. r²SCAN+rVV10 in our DFT code (PAW, 480 eV, dipole correction) relaxed up to 6 Å on each side of the interface, and the same atoms of each slab alone, for up to three pairs of endings. The values are those of the pair with the highest work of separation less the cost of its two cuts, which is the potential's less what the bare slabs gain in DFT.", "check_against_measurements": {"summary": "The works were compared with published values for 30 pairs. The 6 pairs of solid elements, whose values rest on estimated surface energies, were 0.27 J/m² off (root mean square), but the 24 of a metal on a carbide, nitride or boride, mostly measured as liquid drops and then raised by 28% (the median by which the solid metals' calculated surface energies exceed their liquids' measured surface tensions), were 1.3 J/m² too high on average, and their differences hardly beat predicting none (1.15 against 1.26 J/m²). The work functions of 41 faces, nearly all of elements, were 0.31 eV off, and 0.11 eV too low on average. Works between other compounds, and the distance, are unchecked. About a fifth of the library was added after this comparison: most of its magnets, ordered alloys and semimetals, every crystal of over 24 atoms, and those with Pr, Nd or a noble gas.", "properties": {"work of separation": {"bar": "missed, with an error in a change of 1.18 J/m², against a bar of 0.45 and 1.44 for predicting no change", "least_change_taken_as_resolved": "1.45 J/m²"}, "contact potential": {"bar": "missed, with an error in a change of 0.41 eV, against a bar of 0.30 and 0.82 for predicting no change", "least_change_taken_as_resolved": "0.45 eV"}}}, "warnings": ["Nothing tests how far the two crystals would react in time, or whether this interface could be grown. Other faces, endings or oxygen contents can give very different values."], "substrate": {"formula": "Ni3Si", "space_group": "Pm-3m", "lattice_lengths_A": [3.458, 3.458, 3.458], "face": "(111)", "cells_in_the_ending": 1, "outer_planes_before_relaxing": "Ni₃Si, Ni₃Si at 2.0 Å", "on_the_relaxed_bare_face": "each element's outermost atom lies at a depth of 0.0 Å for Si and 0.0 Å for Ni", "bare_work_function_eV": 5.17}, "film": {"formula": "YCu5", "space_group": "P6/mmm", "lattice_lengths_A": [4.995, 4.995, 4.01], "face": "(0001)", "cells_in_the_ending": 1, "outer_planes_before_relaxing": "YCu₂, Cu₃ at 2.0 Å", "on_the_relaxed_bare_face": "each element's outermost atom lies at a depth of 0.0 Å for Cu and 0.1 Å for Y", "note": "The lattice lengths are the unstrained crystal's, and the bare levels the strained film's.", "bare_work_function_eV": 4.12}, "fit": "1 cell of YCu₅(0001) on 1 of Ni₃Si(111), with [2-1-10] along [10-1], in 20.7 Å² and 42 atoms; the film is strained by −2.1% and −2.1% in the plane and +1.8% along its normal", "values": {"work_of_separation_J_per_m2": 3.82, "shortest_distance_across_A": 2.46, "contact_potential_eV": -1.06}, "standard_errors": {}, "definitions": {"work_of_separation_J_per_m2": "The energy to part the interface into two relaxed slabs, with the film still strained.", "shortest_distance_across_A": "The shortest distance between an atom of the substrate and one of the film.", "contact_potential_eV": "The film's work function less the substrate's, on the bare faces that join."}, "search": ["the learned potential PET-MAD, with D3's dispersion, relaxed 32 placings of 2 pairs of endings, and has a work of separation of 4.16 J/m² for this one", "Ni₃Si ends, before relaxing and in one cell of its face, in Ni₃Si, Ni₃Si at 2.0 Å", "YCu₅ ends, before relaxing and in one cell of its face, in YCu₂, Cu₃ at 2.0 Å"], "other_endings": ["in the same DFT with YCu₅ ending in Cu₃, YCu₂ at 2.0 Å, which ranks 0.12 J/m² behind: contact potential −0.55 eV and work of separation 3.71 J/m², with a bare work function of 4.63 eV for YCu₅ and Cu–Ni nearest across (its joined cell's furthest atom, of Y, moved 0.18 Å)"], "bonding": "shortest distance across 2.46 Å (Cu–Ni, the film's atom first); contacts within 1.17 times their covalent radii and 0.7 Å of both atoms' shortest: Cu–Ni 19.3 per nm² at 2.46–2.50 Å, Cu–Si 9.7 per nm² at 2.48–2.54 Å, Y–Ni 4.8 per nm² at 2.55 Å", "structure": {"cell_A": [[4.89, 0.0, 0.0], [-2.445, 4.235, 0.0], [0.0, 0.0, 35.84]], "symbols": "Ni Ni Ni Si Ni Ni Ni Si Ni Ni Ni Si Ni Ni Ni Si Ni Ni Ni Si Ni Ni Ni Si Cu Cu Cu Y Cu Cu Cu Cu Cu Y Cu Cu Cu Cu Cu Y Cu Cu", "substrate_atoms": 24, "positions_from_the_learned_potential_A": [[-1.2, 3.52, 6.85], [0.0, 1.43, 6.84], [1.22, 3.53, 6.84], [2.44, 1.42, 6.85], [3.66, 0.71, 8.82], [2.44, 2.83, 8.82], [1.22, 0.71, 8.82], [0.0, 2.83, 8.79], [1.22, 2.12, 10.8], [-0.0, 4.23, 10.8], [-1.22, 2.12, 10.8], [0.0, 0.0, 10.8], [-1.23, 3.51, 12.8], [0.0, 1.4, 12.75], [1.22, 3.52, 12.8], [2.44, 1.42, 12.79], [3.68, 0.77, 14.74], [2.43, 2.87, 14.85], [1.22, 0.75, 14.75], [0.0, 2.77, 14.76], [1.23, 2.05, 16.87], [0.03, 4.16, 16.58], [3.66, 2.08, 16.86], [-2.44, 4.23, 16.82], [4.86, 0.03, 29.0], [3.64, 2.15, 29.0], [1.2, 2.15, 29.0], [2.42, 0.03, 27.1], [2.42, 2.86, 27.02], [-0.03, 1.45, 27.01], [4.86, 0.03, 25.0], [3.64, 2.15, 25.0], [1.2, 2.15, 25.0], [2.42, 0.03, 23.06], [2.42, 2.86, 22.97], [-0.03, 1.43, 22.97], [4.87, 0.03, 20.95], [3.65, 2.15, 20.95], [1.2, 2.15, 20.96], [2.42, 0.03, 19.12], [2.43, 2.86, 18.88], [-0.02, 1.43, 18.9]], "relaxed_positions_A": [[-1.2, 3.52, 6.85], [0.0, 1.43, 6.84], [1.22, 3.53, 6.84], [2.44, 1.42, 6.85], [3.66, 0.71, 8.82], [2.44, 2.83, 8.82], [1.22, 0.71, 8.82], [0.0, 2.83, 8.79], [1.22, 2.12, 10.8], [-0.0, 4.23, 10.8], [-1.22, 2.12, 10.8], [0.0, 0.0, 10.8], [-1.23, 3.5, 12.82], [-0.0, 1.39, 12.75], [1.22, 3.51, 12.82], [2.44, 1.41, 12.78], [3.66, 0.77, 14.75], [2.43, 2.88, 14.89], [1.22, 0.76, 14.75], [-0.01, 2.77, 14.76], [1.22, 2.05, 16.89], [0.0, 4.15, 16.59], [3.65, 2.06, 16.89], [-2.45, 4.24, 16.83], [4.87, 0.05, 29.08], [3.65, 2.17, 29.08], [1.2, 2.16, 29.08], [2.43, 0.05, 27.18], [2.43, 2.87, 27.09], [-0.02, 1.46, 27.09], [4.87, 0.05, 25.08], [3.65, 2.17, 25.08], [1.2, 2.16, 25.08], [2.43, 0.04, 23.09], [2.43, 2.87, 23.03], [-0.02, 1.46, 23.03], [4.86, 0.05, 21.0], [3.64, 2.16, 20.99], [1.2, 2.16, 20.99], [2.42, 0.05, 19.14], [2.42, 2.88, 18.9], [-0.02, 1.44, 18.93]], "largest_force_eV_per_A": 0.014}, "run_times": ["structure search with the learned potential PET-MAD and D3 (42 atoms): 154 s on 16 vCPUs (AMD EPYC).", "r²SCAN+rVV10 relaxation of a slab in our DFT code, 5 runs (18 to 42 atoms): 21 to 116 s each on 16 vCPUs (AMD EPYC).", "r²SCAN+rVV10 single point of a slab in our DFT code, 5 runs (18 to 42 atoms): 19 to 129 s each on 16 vCPUs (AMD EPYC)."]}